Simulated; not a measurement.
{"formula": "Gd5Ru2O12", "space_group": "C2/m", "property": "a calculation that gave no result", "of": {"calculation": "the dielectric response"}, "method": {"name": "the dielectric response, for the crystal as relaxed in r²SCAN", "program": "dft"}, "notes": ["Perturbation theory here doesn't take r²SCAN with spin. So this calculation moves atoms for the vibrations and the Born charges, and takes the electronic permittivity from HSE06, or failing that from PBEsol. It also repeats the whole in PBEsol, for comparison.", "The remaining notes are on the crystal's structure and ground state.", "r²SCAN can choose the wrong magnetic order, or give one to a crystal that really has none."], "caution": "The crystal's structure or ground state is in some doubt; see the notes after the results.", "structure": {"cell": {"a": 12.471, "b": 5.847, "c": 7.428, "beta": 107.47}, "sites": [["Gd", "2a", 0, 0, 0], ["Gd", "4i", 0.304, 0, 0.1412], ["Gd", "4i", 0.3097, 0, 0.6697], ["Ru", "4h", 0, 0.2356, 0.5], ["O", "4i", 0.0003, 0, 0.6901], ["O", "4i", 0.4996, 0, 0.3228], ["O", "8j", 0.1538, 0.2507, 0.0756], ["O", "8j", 0.162, 0.2564, 0.5811]], "relaxed_in": "r²SCAN", "starting_structure": "a calculated one from the Open Quantum Materials Database"}, "ground_state": {"method": "r²SCAN", "program": "dft", "energy_above_hull_meV_per_atom": 0, "magnetic_order": "antiferromagnetic"}, "notes_on_the_results": {"notes": ["The electrons settled in another magnetic state.", "The remaining notes are on the crystal's structure and ground state.", "Without a U, the gap in r²SCAN of a compound with moments on an open d shell can be several times too narrow.", "The ground state leaves out spin–orbit coupling, which is strong on Ru, and can change or remove the moments, and with them the order and any gap."]}, "run_times": {"this_calculation": ["r²SCAN single point with Berry-phase polarisation (38 atoms, 120 k-points, spin-polarised): 16 min on 16 vCPUs (AMD EPYC)."]}}